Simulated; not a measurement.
{"title": "On bare β-Ga₂O₃(010), CCl₄ hands one Cl to one Ga atom, while the rest of it bonds to an O atom", "sort": "barrier of a ligand's transfer to an oxide", "process": "A model of a step in thermal atomic layer etching. Materials and reagents are varied systematically, so this pair needn't be a known or workable etch.", "equation": "O* + CCl₄ → O–CCl₃* + Cl*", "notation": "A star marks what is bound to the surface. Each gas is the one written molecule, though some would condense or form dimers, as those of Al and Ga do strongly.", "surface": "bare β-Ga₂O₃(010). The reacting atom is one of the top Ga atoms, chosen for its low coordination. It starts with 3 O as neighbours. Only paths that hand the ligand to that atom were searched.", "series": [{"series": "On oxides, CCl₄ hands one Cl to a metal atom, while the rest of it bonds to an O atom", "what_changes": "the surface", "here": "bare β-Ga₂O₃(010)"}, {"series": "On bare β-Ga₂O₃(010), a reagent hands one Cl to one Ga atom, while the rest of it bonds to an O atom", "what_changes": "the reagent", "here": "CCl₄"}, {"series": "On bare β-Ga₂O₃(010), a compound of C hands one Cl to one Ga atom, while the rest of it bonds to an O atom", "what_changes": "the ligands that stay", "here": "CCl₄"}], "method": {"slab": "The slab was cut from the bulk crystal, with 6 planes, of which the lowest 2 are held. Its back is bare and relaxed. For this record DFT relaxed all but the 40 held atoms of the slab's 120 (Ga₄₈O₇₂), in a periodic cell of 11.59 by 12.21 Å at 104° (1.37 nm²) that is 25 Å high.", "dft": "Plane-wave PAW DFT, with a cutoff of 540 eV (around which the plane waves fade out), the Γ point alone, Gaussian smearing of 0.02 eV and a dipole correction. Each gas is one molecule in a box, at the same cutoff. Structures were converged on r²SCAN+rVV10's own forces, to 0.03 eV/Å unless a doubt says otherwise, by our optimiser, in which a learned potential only chooses the next point. Each energy is then a single point with a search for lower electronic states, magnetic ones included. The values in HSE06-D3(BJ), rev-vdW-DF2 and RPBE are such single points on r²SCAN+rVV10's structures, and not those methods' own minima or saddles. RPBE has no dispersion term, so can put a state that dispersion binds, as it does a large adsorbed molecule, far too high.", "search": "Paths were searched with the potential PET-MAD (PET-MAD-S 1.6, learned from r²SCAN without spin), with D3(BJ) added. From 32 choices of reacting atoms it relaxed 188 poses with the bonds half made, tried to climb from 0 of them to saddles, and drove the bonds from 20 other starts, and found 9 paths, repeats included. The choices were of these sorts: C goes to a bridging O of the same Ga atom; C goes to a bridging O that isn't bonded to that Ga atom. 3 of the lowest paths were then tried in DFT. The record gives one that runs downhill from the gas if there is one, and otherwise the lowest, preferring those without side reactions. Each saddle has a negative curvature in DFT, and was followed down on both sides. A lower path, or another reaction altogether, may exist. Any barrier between the gas and the path's start wasn't searched for in DFT.", "zero_point_terms": "They are harmonic, from the vibrations of 11 atoms at and around the reacting bonds, with all the others held.", "warnings": "The optimiser's points go through the program's interface for dynamics, which can warn of a trajectory's energy whenever the search jumps to an unrelated structure. A real change of electronic state at a given structure shows against its single point, and is then listed as a doubt."}, "known_errors": ["This sort of step hasn't been checked against measurements on surfaces.", "A search with twice the effort and another seed led DFT to a highest saddle or a product over 0.1 eV lower in 8 of 28 repeated cases (by up to 1.19 eV), and to another sort of outcome in 3. On bare oxides alone, it found a lower one in 4 of 7. A finer k-mesh changed 14 cases' energies by 0.003 eV on average (0.4% of their mean size), and by at most 0.01.", "Molecules and crystals passed our check of the changes between like cases, against measured or tabulated enthalpies, which include the vibrations that these energies lack. r²SCAN+rVV10's mean errors, with their shares of the enthalpies' mean size, were 0.17 eV (5%) for 19 sublimations of halides, 0.10 eV (9%) for 13 gaseous dimers and adducts, 0.31 eV (33%) for 9 gas reactions that each exchange two to four F for Cl (half of it from InF₃ alone) and 0.33 eV (35%) for 4 reactions that form gaseous acetylacetonates. In the first two groups its values mostly lie above the enthalpies. On r²SCAN+rVV10's structures the four shares were 4, 8, 50 and 52% in HSE06-D3(BJ); 11, 10, 39 and 46% in rev-vdW-DF2; 43, 42, 41 and 53% in RPBE; 4, 5, 35 and 24% in ωB97M-V.", "Energies are electronic ones, extrapolated to no smearing, with no zero-point, thermal or entropy terms and no spin–orbit coupling. They hold for this slab and coverage, and the slab's size wasn't varied for this case.", "Products in which the halogen has also taken the site of one of the surface's O weren't sought, so the series leave out the few that turned up. "], "doubts": ["Some of these results are doubtful; see the notes after them."], "reacting_bonds": {"site_and_mechanism": "C goes to a bridging O of the same Ga atom", "bonds_to_form": ["Cl124–Ga104", "C121–O116"], "bonds_to_break": ["C121–Cl124"], "bonds_free_to_break_or_stay": ["O116–Ga104"]}, "outcome": "Two saddles were found on the path. The path goes by way of an ion pair: in intermediate 1, CCl₃ is held as a cation, with a Bader charge of +0.6.", "values": [{"quantity": "barrier", "definition": "The energy of saddle 1 less that of the path's start. It's the path's largest rise from a minimum to a later saddle.", "eV": {"r²SCAN+rVV10": 0.43, "HSE06-D3(BJ)": 0.62, "rev-vdW-DF2": 0.39, "RPBE": 0.34}, "agreement": "The slab's 3 methods with dispersion span 0.23 eV, or 53% of r²SCAN+rVV10's value.", "zero_point_term_to_add_eV": {"r²SCAN+rVV10": -0.01}}, {"quantity": "saddle's energy from the gas", "definition": "The energy of saddle 1 less that of the reactants apart. It's negative where the saddle lies below the gas's level.", "eV": {"r²SCAN+rVV10": -0.49, "HSE06-D3(BJ)": -0.24, "rev-vdW-DF2": -0.32, "RPBE": 0.61}, "agreement": "The slab's 3 methods with dispersion agree on the sign, and span 0.25 eV, or 51% of r²SCAN+rVV10's value. RPBE, without dispersion, has the opposite sign to r²SCAN+rVV10.", "zero_point_term_to_add_eV": {"r²SCAN+rVV10": 0.02}}, {"quantity": "reverse barrier", "definition": "The energy of saddle 1 less that of the path's end. It's the largest such rise on the way back from the path's end.", "eV": {"r²SCAN+rVV10": 2.5, "HSE06-D3(BJ)": 2.88, "rev-vdW-DF2": 2.39, "RPBE": 2.72}, "agreement": "The slab's 3 methods with dispersion span 0.49 eV, or 20% of r²SCAN+rVV10's value.", "zero_point_term_to_add_eV": {"r²SCAN+rVV10": -0.03}}, {"quantity": "largest rise", "definition": "Each method's own largest rise from one state to a later one, between the reactants and the products, among the states that it calculated. In r²SCAN+rVV10 it's from the path's start to saddle 1.", "eV": {"r²SCAN+rVV10": 0.43, "HSE06-D3(BJ)": 0.62, "rev-vdW-DF2": 0.39, "RPBE": 0.61}, "agreement": "The slab's 3 methods with dispersion span 0.23 eV, or 53% of r²SCAN+rVV10's value.", "zero_point_term_to_add_eV": {"r²SCAN+rVV10": -0.01}}, {"quantity": "adsorption energy", "definition": "The energy of the path's start less that of the reactants apart. It's negative where the gas binds, before it reacts. Only places near the reacting sites were searched.", "eV": {"r²SCAN+rVV10": -0.92, "HSE06-D3(BJ)": -0.86, "rev-vdW-DF2": -0.71, "RPBE": 0.27}, "agreement": "The slab's 3 methods with dispersion agree on the sign, and span 0.21 eV, or 23% of r²SCAN+rVV10's value. RPBE, without dispersion, has the opposite sign to r²SCAN+rVV10.", "zero_point_term_to_add_eV": {"r²SCAN+rVV10": 0.03}}, {"quantity": "reaction energy", "definition": "The energy of the path's end less that of the reactants apart. It's negative where the step releases energy. The product is the minimum in which this path ends, and may not be the lowest.", "eV": {"r²SCAN+rVV10": -2.99, "HSE06-D3(BJ)": -3.12, "rev-vdW-DF2": -2.71, "RPBE": -2.12}, "agreement": "The slab's 3 methods with dispersion agree on the sign, and span 0.41 eV, or 14% of r²SCAN+rVV10's value. RPBE, without dispersion, has the same sign as r²SCAN+rVV10.", "zero_point_term_to_add_eV": {"r²SCAN+rVV10": 0.05}}], "rate_constants": {"about": "log₁₀ of rates in s⁻¹ over one saddle at one site, by harmonic transition-state theory. Each takes its method's energies, and r²SCAN+rVV10's quantum vibrations of the atoms that the zero-point terms cover, with those under 50 cm⁻¹ raised to that. The spread is that of the methods with dispersion. It isn't the whole error, since tunnelling, other paths, anharmonic motion and the other atoms' entropy are left out. None is given where a barrier is too low for the theory, or from a molecule that the method binds by under 3kT. They haven't been checked against measurements, and aren't rates of growth or etching.", "tables": [{"of": "From the gas over saddle 1. It's for a free site and an ideal gas at 1 Torr, and holds while adsorbed molecules mostly desorb again. None is given where they would mostly fill the site.", "rates": [{"celsius": 150, "log10_per_second": {"r²SCAN+rVV10": null, "HSE06-D3(BJ)": 3.6, "rev-vdW-DF2": 4.6, "RPBE": -6.5}}, {"celsius": 250, "log10_per_second": {"r²SCAN+rVV10": null, "HSE06-D3(BJ)": 3.3, "rev-vdW-DF2": 4.0, "RPBE": -4.9}}, {"celsius": 350, "log10_per_second": {"r²SCAN+rVV10": null, "HSE06-D3(BJ)": 3.1, "rev-vdW-DF2": 3.7, "RPBE": -3.8}}]}, {"of": "From the path's start over saddle 1. The molecule can desorb instead, so this doesn't rank gases by how readily they react.", "rates": [{"celsius": 150, "log10_per_second": {"r²SCAN+rVV10": 7.8, "HSE06-D3(BJ)": 5.5, "rev-vdW-DF2": 8.2, "RPBE": null}, "spread_in_decades": 2.7}, {"celsius": 250, "log10_per_second": {"r²SCAN+rVV10": 8.8, "HSE06-D3(BJ)": 6.9, "rev-vdW-DF2": 9.1, "RPBE": null}, "spread_in_decades": 2.2}, {"celsius": 350, "log10_per_second": {"r²SCAN+rVV10": 9.4, "HSE06-D3(BJ)": 7.9, "rev-vdW-DF2": 9.8, "RPBE": null}, "spread_in_decades": 1.9}]}, {"of": "Backwards from the path's end over saddle 1.", "rates": [{"celsius": 150, "log10_per_second": {"r²SCAN+rVV10": -16.7, "HSE06-D3(BJ)": -21.2, "rev-vdW-DF2": -15.3, "RPBE": -19.3}, "spread_in_decades": 5.9}, {"celsius": 250, "log10_per_second": {"r²SCAN+rVV10": -11.0, "HSE06-D3(BJ)": -14.7, "rev-vdW-DF2": -9.9, "RPBE": -13.2}, "spread_in_decades": 4.8}, {"celsius": 350, "log10_per_second": {"r²SCAN+rVV10": -7.2, "HSE06-D3(BJ)": -10.2, "rev-vdW-DF2": -6.2, "RPBE": -9.0}, "spread_in_decades": 4.0}]}]}, "notes": ["Where two minima follow each other on the path, the saddle between them wasn't located. They can differ in conformation or in bonding.", "HSE06-D3(BJ)'s values are less sure, since the program warned of intermediate 1 (gap may close, unstable filling)."], "states": {"about": "All of these are r²SCAN+rVV10's, unless a key names another method. An atom's number is its place in the cell, and a bonded neighbour is any atom within about 1.3 times the sum of the covalent radii, which at a saddle can be a mere contact. Energies count from the surface before the step, with any arriving gas far away. An imaginary wavenumber is from DFT's curvature along a direction that the optimiser's model gave, so its size is a lower limit. Atoms' moments are Hirshfeld's. A slab's gap and edges are those of the whole thin slab at its k-points, surface states and underside included, so they aren't the material's own. Where a molecule has no bound empty level, its LUMO is a state of its box. The dipole is the whole cell's, and is positive where its positive end is on top.", "in_order": [{"state": "the surface before the step", "is": "a minimum", "lengths_Å": {"O116–Ga104": 1.79}, "bonded_neighbours_Å": {"Ga104": "O111 1.73, O116 1.79, O98 1.83", "O116": "Ga104 1.79, Ga108 1.88, Ga86 2.13"}, "bader_charges_e": {"Ga104": 1.85, "O116": -1.25}, "gap_eV": {"r²SCAN+rVV10": 1.92, "HSE06-D3(BJ)": 3.11}, "band_edges_from_the_vacuum_eV": {"r²SCAN+rVV10": {"highest_filled": -6.41, "lowest_empty": -4.48}, "HSE06-D3(BJ)": {"highest_filled": -7.19, "lowest_empty": -4.08}}, "dipole_e_Å": 0.0}, {"state": "the arriving gas", "is": "a molecule of CCl₄", "lengths_Å": {"C121–Cl124": 1.77}, "bonded_neighbours_Å": {"C121": "Cl125 1.77, Cl124 1.77, Cl123 1.77, Cl122 1.77", "Cl124": "C121 1.77"}, "bader_charges_e": {"C121": 0.54, "Cl124": -0.13}, "homo_lumo_gap_eV": {"r²SCAN+rVV10": 5.31, "HSE06-D3(BJ)": 6.55}}, {"state": "the path's start", "is": "a minimum", "energy_eV": -0.92, "lengths_Å": {"Cl124–Ga104": 2.6, "C121–O116": 3.52, "C121–Cl124": 1.8, "O116–Ga104": 1.81}, "bonded_neighbours_Å": {"Ga104": "O111 1.74, O116 1.81, O98 1.84, Cl124 2.60", "O116": "Ga104 1.81, Ga108 1.87, Ga86 2.11", "C121": "Cl125 1.75, Cl122 1.76, Cl123 1.80, Cl124 1.80", "Cl124": "C121 1.80, Ga104 2.60"}, "bader_charges_e": {"Ga104": 1.86, "O116": -1.27, "C121": 0.5, "Cl124": -0.11, "sum over the atoms from the gas": 0.06}, "gap_eV": {"r²SCAN+rVV10": 1.95, "HSE06-D3(BJ)": 3.14}, "dipole_e_Å": 0.49, "other_bonds_since_the_reactants": "Ga102–Cl123 formed"}, {"state": "saddle 1", "is": "a saddle", "energy_eV": -0.49, "lengths_Å": {"Cl124–Ga104": 2.29, "C121–O116": 3.23, "C121–Cl124": 2.6, "O116–Ga104": 1.85}, "angles_deg": {"C121–Cl124–Ga104": 95, "O116–Ga104–Cl124": 93, "Cl124–C121–O116": 61, "Ga104–O116–C121": 86}, "imaginary_wavenumber_per_cm": 100, "bonded_neighbours_Å": {"Ga104": "O111 1.77, O116 1.85, O98 1.85, Cl124 2.29", "O116": "Ga104 1.85, Ga108 1.85, Ga86 2.02", "C121": "Cl123 1.65, Cl125 1.68, Cl122 1.69", "Cl124": "Ga104 2.29"}, "bader_charges_e": {"Ga104": 1.88, "O116": -1.29, "C121": 0.49, "Cl124": -0.51, "sum over the atoms from the gas": 0.1}, "gap_eV": {"r²SCAN+rVV10": 0.06, "HSE06-D3(BJ)": 0.87}, "dipole_e_Å": 1.02}, {"state": "intermediate 1", "is": "a minimum", "energy_eV": -0.96, "lengths_Å": {"Cl124–Ga104": 2.36, "C121–O116": 3.34, "C121–Cl124": 3.81, "O116–Ga104": 1.84}, "bonded_neighbours_Å": {"Ga104": "O111 1.77, O116 1.84, O98 1.86, Cl124 2.36", "O116": "Ga108 1.83, Ga104 1.84, Ga86 2.05", "C121": "Cl123 1.65, Cl122 1.66, Cl125 1.67", "Cl124": "Ga104 2.36, Ga102 2.37"}, "bader_charges_e": {"Ga104": 1.88, "O116": -1.29, "C121": 0.46, "Cl124": -0.6, "sum over the atoms from the gas": -0.02}, "moments_muB": {"cell": -0.43, "Ga104": 0.0}, "gap_eV": {"r²SCAN+rVV10": 0.02, "HSE06-D3(BJ)": 0.04}, "dipole_e_Å": 0.79, "other_bonds_since_the_reactants": "Ga102–Cl124 formed"}, {"state": "intermediate 2", "is": "a minimum", "energy_eV": -0.96, "lengths_Å": {"Cl124–Ga104": 2.36, "C121–O116": 3.34, "C121–Cl124": 3.83, "O116–Ga104": 1.84}, "other_bonds_since_the_reactants": "Ga102–Cl124 formed"}, {"state": "saddle 2", "is": "a saddle", "energy_eV": -0.72, "lengths_Å": {"Cl124–Ga104": 2.32, "C121–O116": 2.35, "C121–Cl124": 3.54, "O116–Ga104": 1.89}, "angles_deg": {"C121–Cl124–Ga104": 78, "O116–Ga104–Cl124": 87, "Cl124–C121–O116": 55, "Ga104–O116–C121": 128}, "imaginary_wavenumber_per_cm": 141, "bonded_neighbours_Å": {"Ga104": "O111 1.76, O98 1.88, O116 1.89, Cl124 2.32", "O116": "Ga108 1.83, Ga104 1.89", "C121": "Cl122 1.66, Cl123 1.67, Cl125 1.68", "Cl124": "Ga104 2.32, Ga102 2.41"}, "bader_charges_e": {"Ga104": 1.87, "O116": -1.19, "C121": 0.51, "Cl124": -0.59, "sum over the atoms from the gas": 0.06}, "gap_eV": {"r²SCAN+rVV10": 0.33, "HSE06-D3(BJ)": 1.34}, "dipole_e_Å": 0.85, "other_bonds_since_the_reactants": "Ga102–Cl124 formed, and Ga86–O116 parted"}, {"state": "the path's end", "is": "a minimum", "energy_eV": -2.99, "lengths_Å": {"Cl124–Ga104": 2.31, "C121–O116": 1.31, "C121–Cl124": 3.45, "O116–Ga104": 3.67}, "bonded_neighbours_Å": {"Ga104": "O111 1.75, O98 1.86, O110 1.93, Cl124 2.31", "O116": "C121 1.31, Ga108 1.81", "C121": "O116 1.31, Cl123 1.80, Cl122 1.82, Cl125 1.82", "Cl124": "Ga104 2.31, Ga102 2.32"}, "bader_charges_e": {"Ga104": 1.86, "O116": -1.25, "C121": 1.15, "Cl124": -0.55, "sum over the atoms from the gas": -0.02}, "gap_eV": {"r²SCAN+rVV10": 1.95, "HSE06-D3(BJ)": 3.12}, "dipole_e_Å": -0.56, "other_bonds_since_the_reactants": "O91–Ga101, Ga102–Cl124 and Ga104–O110 formed, and Ga86–O116 parted"}]}, "structures": {"about": "Positions in Å of the reacting groups and the atoms that hold them, with the vacuum along +z. The minima and saddles are r²SCAN+rVV10's. The slab is periodic in its plane, so two bonded atoms may be printed a cell apart.", "the path's start": "Ga86 7.34 9.98 12.32; O98 4.44 11.81 12.22; Ga102 7.24 13.21 13.55; Ga104 4.31 10.55 13.56; Ga108 5.73 7.75 13.38; O110 3.08 13.74 13.81; O111 2.72 9.89 13.78; O116 5.83 9.59 13.74; C121 5.63 11.53 16.66; Cl122 5.65 12.51 18.12; Cl123 7.21 11.68 15.81; Cl124 4.36 12.20 15.57; Cl125 5.33 9.85 17.03", "saddle 1": "Ga86 7.33 9.97 12.32; O98 4.44 11.85 12.23; Ga102 7.20 13.24 13.51; Ga104 4.40 10.73 13.70; Ga108 5.72 7.75 13.31; O110 3.06 13.84 13.79; O111 2.83 9.95 13.84; O116 5.84 9.57 13.62; C121 5.78 9.61 16.85; Cl122 5.72 10.35 18.36; Cl123 7.25 9.29 16.16; Cl124 5.22 11.79 15.56; Cl125 4.45 8.69 16.39", "saddle 2": "Ga86 7.43 9.94 12.20; O98 4.45 11.77 12.31; Ga102 7.03 12.97 13.70; Ga104 4.45 10.63 13.80; Ga108 5.67 7.65 13.37; O110 2.99 13.88 13.77; O111 2.82 9.97 13.89; O116 5.76 9.31 14.14; C121 6.76 8.73 16.18; Cl122 7.67 10.05 16.64; Cl123 7.56 7.41 15.56; Cl124 5.58 11.96 15.34; Cl125 5.24 8.53 16.89", "the path's end": "Ga86 7.43 9.96 12.15; O98 4.49 11.91 12.16; Ga102 7.01 12.91 13.70; Ga104 3.74 11.62 13.84; Ga108 5.70 7.40 13.57; O110 3.08 13.43 13.75; O111 2.71 10.20 13.82; O116 5.50 8.59 14.93; C121 5.49 8.39 16.22; Cl122 7.03 8.97 16.99; Cl123 5.29 6.66 16.70; Cl124 5.67 11.65 15.12; Cl125 4.12 9.31 16.98"}, "notes_on_the_results": {"doubts": ["A lower electronic state turned up at intermediate 1 and intermediate 2, and was relaxed there. The path itself was followed in a higher one.", "In the path's end the slab's own bonds Ga86–O116 and Ga104–O116 have also parted, and its energy includes that rebuilding.", "In saddle 1, intermediate 1 and intermediate 2 the gap has closed, or nearly, so electrons have probably moved in a way that this functional and cell describe poorly."]}, "run_times": ["search for a molecule's low forms with the learned potential OrbMol-v2 (5 atoms): 11 s on 8 vCPUs (Intel Xeon).", "search for the step's paths with the learned potential PET-MAD and D3(BJ) (125 atoms): 4,855 s on 16 vCPUs (AMD EPYC).", "r²SCAN+rVV10 relaxation, with the learned potential PET-MAD choosing the steps, 11 runs (120 to 125 atoms): 49 to 435 s each on 16 vCPUs (AMD EPYC, Intel Xeon).", "r²SCAN+rVV10 single point, with a search for lower electronic states, 17 runs (120 to 125 atoms): 57 to 444 s each on 16 vCPUs (AMD EPYC, Intel Xeon).", "r²SCAN+rVV10 relaxation of a molecule in the DFT code, with the learned potential PET-MAD choosing the steps (5 atoms): 22 s on 8 vCPUs (AMD EPYC).", "r²SCAN+rVV10 single point of a molecule in the DFT code, with a search for lower electronic states (5 atoms): 18 s on 8 vCPUs (AMD EPYC).", "r²SCAN+rVV10 search for saddles and their ends in the DFT code, with the learned potential PET-MAD choosing the steps (125 atoms): 1,184 s on 16 vCPUs (AMD EPYC).", "search for the lowest product with the learned potential PET-MAD and D3(BJ) (125 atoms): 403 s on 16 vCPUs (AMD EPYC).", "rev-vdW-DF2 single point of a molecule in the DFT code, with a search for lower electronic states (5 atoms): 24 s on 8 vCPUs (AMD EPYC).", "RPBE single point of a molecule in the DFT code, with a search for lower electronic states (5 atoms): 11 s on 8 vCPUs (AMD EPYC).", "HSE06-D3(BJ) single point of a molecule in the DFT code, with a search for lower electronic states (5 atoms): 26 s on 8 vCPUs (AMD EPYC).", "rev-vdW-DF2 single point, with a search for lower electronic states (120 atoms): 48 s on 16 vCPUs (AMD EPYC).", "RPBE single point, with a search for lower electronic states (120 atoms): 41 s on 16 vCPUs (Intel Xeon).", "HSE06-D3(BJ) single point, with a search for lower electronic states (120 atoms): 16 s on one H200.", "rev-vdW-DF2 single points on 5 structures in the DFT code, with a search for lower electronic states (125 atoms): 447 s on 16 vCPUs (AMD EPYC).", "RPBE single points on 5 structures in the DFT code, with a search for lower electronic states (125 atoms): 415 s on 16 vCPUs (AMD EPYC).", "HSE06-D3(BJ) single points on 5 structures in the DFT code, with a search for lower electronic states (125 atoms): 84 s on one H200.", "r²SCAN+rVV10 force constants by finite differences in the DFT code, 6 runs (120 to 125 atoms): 371 to 1,636 s each on 16 vCPUs (AMD EPYC).", "r²SCAN+rVV10 force constants by finite differences in the DFT code (5 atoms): 120 s on 8 vCPUs (AMD EPYC)."]}